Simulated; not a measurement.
{"formula": "NaInCr4S8", "space_group": "F-43m", "property": "orbital make-up of the electronic states", "method": {"name": "r²SCAN, with Löwdin's projections of the states", "program": "our DFT code", "known_error": "In our tests on 61 crystals, our DFT code and VASP agreed within 0.05 eV on a centre and 1 point on a share nine times in ten, but another choice of orbitals often changes a share by 10 to 60% of itself, and typically moves a centre by 0.1 eV, or by 0.3 for an early metal's d and 0.7 for a metal's p."}, "notes": ["Our DFT code projects the states on free atoms' orbitals, made orthogonal by Löwdin's method, and our own script averages over energy, so counts and shares are approximate.", "A shell's centre is the mean energy of the middle 80% of its filled states, over all its element's atoms, and its marks are the means around their 10% and 90% points. Its count includes its share of the bonds, so a formally empty shell has one too.", "Energies are from the valence-band top, and states are counted down to −17 eV. A shell may have gaps between its marks, so its centre is a mean and needn't be a level. Weight in a distant band can pull a mark far out, and the centre too.", "The shares of the highest filled and the lowest empty state are means over any states that are degenerate with them. Those within 0.3 eV can differ, since a flatter band nearby can outweigh that state.", "The rest of the states lies in shells that aren't named, such as most elements' outer s, or in no orbital, as between the atoms. Most metals' empty p shells aren't projected on, so their neighbours' counts and shares take in part of that weight.", "These states are calculated without spin–orbit coupling, which would split In 5p.", "The remaining notes are on the crystal's structure and ground state.", "r²SCAN can choose the wrong magnetic order, or give one to a crystal that really has none."], "caution": "The crystal's structure or ground state is in some doubt; see the notes after the results.", "values": {"filled_shells": {"In 5s": {"electrons_per_atom": 1.0, "centre_eV": -6.55, "lower_mark_eV": -12.9, "upper_mark_eV": -2.9}, "In 5p": {"electrons_per_atom": 1.5, "centre_eV": null, "lower_mark_eV": null, "upper_mark_eV": -1.4}, "Cr 3d": {"electrons_per_atom": 4.7, "centre_eV": -1.82, "lower_mark_eV": -4.8, "upper_mark_eV": -0.5}, "S 3p": {"electrons_per_atom": 4.7, "centre_eV": -2.6, "lower_mark_eV": -4.5, "upper_mark_eV": -0.7}}, "shares_within_0.3_eV_of_the_valence_band_top_percent": {"S 3p": 61, "Cr 3d": 36, "the rest": 3}, "shares_within_0.3_eV_of_the_conduction_band_bottom_percent": {"In 5s": 37, "Cr 3d": 33, "S 3p": 17, "In 5p": 1, "the rest": 13}, "shares_of_the_highest_filled_state_percent": {"S 3p": 60, "Cr 3d": 37, "the rest": 3}, "shares_of_the_lowest_empty_state_percent": {"In 5s": 41, "Cr 3d": 30, "S 3p": 15, "the rest": 14}, "other_spins_edge_below_the_valence_band_top_eV": 0.24, "other_spins_edge_above_the_conduction_band_bottom_eV": 0.32, "top_and_bottom_have_opposite_spins": true}, "structure": {"cell": {"a": 10.338}, "sites": [["Na", "4a", 0, 0, 0], ["In", "4c", 0.25, 0.25, 0.25], ["Cr", "16e", 0.6296, 0.6296, 0.6296], ["S", "16e", 0.3889, 0.3889, 0.3889], ["S", "16e", 0.8579, 0.8579, 0.8579]], "relaxed_in": "r²SCAN", "starting_structure": "a calculated one, made by putting other elements into a structure from the Materials Project or the Crystallography Open Database and relaxing it with the learned potential PET-OMat"}, "ground_state": {"method": "r²SCAN", "program": "our DFT code", "energy_above_hull_meV_per_atom": 8, "magnetic_order": "ferromagnetic"}, "notes_on_the_results": {"notes": ["Part of In 5p lies far down, among the s bands, which pull its lower mark down to −12.6 eV, and can pull its centre too, which comes out at −6.00 eV, so neither is given as a value.", "The remaining notes are on the crystal's structure and ground state.", "The gap depends on the magnetic order: on the k-points of the final runs in r²SCAN, an order with opposed spins at +4.8 meV per Cr has a gap about 0.6 eV wider than the given order's.", "Without a U, the gap in r²SCAN of a compound with moments on an open d shell can be several times too narrow."]}, "run_times": {"this_property": ["Our DFT code, r²SCAN single point with density of states (14 atoms, 5×5×5 k-mesh, 10×10×10 k-mesh for the density of states, spin-polarised): 50 s on 16 vCPUs (Intel Xeon)."]}}